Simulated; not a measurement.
{"formula": "Hf3O3N2", "space_group": "Cmcm", "property": "orbital make-up of the electronic states", "method": {"name": "r²SCAN, with Löwdin's projections of the states", "program": "our DFT code", "known_error": "In our tests on 61 crystals, our DFT code and VASP agreed within 0.05 eV on a centre and 1 point on a share nine times in ten, but another choice of orbitals often changes a share by 10 to 60% of itself, and typically moves a centre by 0.1 eV, or by 0.3 for an early metal's d and 0.7 for a metal's p."}, "notes": ["Our DFT code projects the states on free atoms' orbitals, made orthogonal by Löwdin's method, and our own script averages over energy, so counts and shares are approximate.", "A shell's centre is the mean energy of the middle 80% of its filled states, over all its element's atoms, and its marks are the means around their 10% and 90% points. Its count includes its share of the bonds, so a formally empty shell has one too.", "What a shell has below the lowest energy that is counted, as in the 2s bands of N, O and F, is left out, so its count can be short.", "Energies are from the valence-band top, and states are counted down to −12 eV. A shell may have gaps between its marks, so its centre is a mean and needn't be a level. Weight in a distant band can pull a mark far out, and the centre too.", "The shares of the highest filled and the lowest empty state are means over any states that are degenerate with them. Those within 0.3 eV can differ, since a flatter band nearby can outweigh that state.", "The rest of the states lies in shells that aren't named, such as most elements' outer s, or in no orbital, as between the atoms. Most metals' empty p shells aren't projected on, so their neighbours' counts and shares take in part of that weight.", "These states are calculated without spin–orbit coupling, which would split Hf 5d.", "The remaining notes are on the crystal's structure and ground state.", "The gap in r²SCAN is typically 20 to 30% too narrow, by our tests."], "caution": "The crystal's structure or ground state is in some doubt; see the notes after the results.", "values": {"filled_shells": {"Hf 5d": {"electrons_per_atom": 1.8, "centre_eV": -3.44, "lower_mark_eV": -5.1, "upper_mark_eV": -1.3}, "O 2p": {"electrons_per_atom": 4.9, "centre_eV": -3.51, "lower_mark_eV": -5.0, "upper_mark_eV": -1.6}, "N 2p": {"electrons_per_atom": 4.2, "centre_eV": -1.81, "lower_mark_eV": -4.1, "upper_mark_eV": -0.4}}, "shares_within_0.3_eV_of_the_valence_band_top_percent": {"N 2p": 74, "O 2p": 14, "Hf 5d": 8, "the rest": 5}, "shares_within_0.3_eV_of_the_conduction_band_bottom_percent": {"Hf 5d": 90, "N 2p": 4, "O 2p": 3, "the rest": 2}, "shares_of_the_highest_filled_state_percent": {"N 2p": 74, "O 2p": 18, "Hf 5d": 4, "the rest": 4}, "shares_of_the_lowest_empty_state_percent": {"Hf 5d": 99, "N 2p": 1, "the rest": 1}}, "structure": {"cell": {"a": 4.031, "b": 10.51, "c": 10.535}, "sites": [["Hf", "4c", 0, 0.1918, 0.25], ["Hf", "8f", 0, 0.1438, 0.5571], ["O", "4c", 0, 0.7519, 0.25], ["O", "8f", 0, 0.0436, 0.116], ["N", "8f", 0, 0.3008, 0.0789]], "relaxed_in": "r²SCAN", "starting_structure": "a calculated one from the Materials Project"}, "ground_state": {"method": "r²SCAN", "program": "our DFT code", "energy_above_hull_meV_per_atom": 25, "magnetic_order": "none"}, "notes_on_the_results": {"notes": ["The remaining notes are on the crystal's structure and ground state.", "The crystal lies 25 meV per atom above another structure of this formula, one from our own calculations in space group Cmc2_1."]}, "run_times": {"this_property": ["Our DFT code, r²SCAN single point with density of states (16 atoms, 147 k-points, 1,350-point k-mesh for the density of states): 47 s on 16 vCPUs (AMD EPYC)."]}}